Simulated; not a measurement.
{"formula": "RbMgHF2", "space_group": "P4/mmm", "property": "refractive index and optical absorption", "method": {"name": "r²SCAN by independent particles, moved to HSE06's gap, without excitons, local fields, phonons or spin–orbit coupling", "program": "dft", "known_error": "In our tests on 54 crystals with direct gaps over 1.2 eV, it missed the refractive index measured below the gap by 3% on average, while Abbe numbers were about a quarter too high, and absorption near the edge was often only half the measured."}, "notes": ["The onsets rest on HSE06's gap, which is too narrow in such halides, and leave out excitons, which lower a real edge and so take back part of that error. In our tests on five, that gap lay from 1.5 eV under the measured edge of absorption to 0.3 above it.", "The remaining notes are on the crystal's structure and ground state.", "The gap in r²SCAN is typically 20 to 30% too narrow, by our tests."], "structure": {"cell": {"a": 4.076, "c": 4.068}, "sites": [["Rb", "1a", 0, 0, 0], ["Mg", "1d", 0.5, 0.5, 0.5], ["H", "1c", 0.5, 0.5, 0], ["F", "2e", 0, 0.5, 0.5]], "relaxed_in": "r²SCAN", "starting_structure": "a calculated one from the Alexandria database"}, "values": {"refractive_index_at_long_wavelengths": 1.55, "electronic_permittivity": 2.39, "refractive_index_at_589_nm": 1.56, "refractive_index_at_589_nm_by_polarisation": {"across c": 1.55, "along c": 1.58}, "birefringence_at_long_wavelengths": 0.023, "birefringence_at_589_nm": 0.026, "abbe_number": 59, "onset_of_direct_absorption_at_1_per_μm_eV": 7.03, "onset_above_band_gap_eV": 0.11, "onset_of_direct_absorption_at_10_per_μm_eV": 7.27, "direct_absorption_at_589_nm_per_μm": 0, "efficiency_of_an_ideal_solar_cell_0.5_μm_thick_by_direct_absorption_percent": 0.0}, "ground_state": {"method": "r²SCAN", "program": "dft", "energy_above_hull_meV_per_atom": 20, "magnetic_order": "none"}, "notes_on_the_results": {"notes": ["Every transition is moved up by 0.74 eV, which makes the least direct gap 7.03 eV, as in HSE06. The band gap in HSE06 is 6.92 eV, and without phonons nothing is absorbed between the two.", "The transition across r²SCAN's least direct gap, at Z, is allowed: its Kane energy 2|p|²/m is 3.88 eV, as a mean over polarisations (0.00 across c and 12 along c).", "Some polarisation reaches 1 per μm at 7.03 eV, and at 7.34 eV all of them do, a spread of 0.31 eV. By axis, it is first reached at 7.34 eV across c and 7.03 eV along c.", "Up to 14 eV, the mean ε₂, smoothed by 0.1 eV, has peaks of 2.0 at 8.5 eV, 2.2 at 10.3 eV, 1.7 at 12.1 eV and 1.5 at 13.3 eV."]}, "run_times": {"this_property": ["HSE06 single point with band energies (5 atoms, 5×5×5 k-mesh, bands at 4 k-points): 6 s on 16 vCPUs (Intel Xeon).", "r²SCAN single point with independent-particle optics (5 atoms, 250 k-points, 34 bands, k·p interpolation between the k-points): 19 s on 4 vCPUs (AMD EPYC).", "r²SCAN single point with independent-particle optics (5 atoms, 250 k-points, 1 k-point for the optics, 11 empty bands): 5 s on 4 vCPUs (AMD EPYC).", "Together these used 3.2 vCPU-minutes."]}}